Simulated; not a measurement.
{"formula": "Ca3ScRhO6", "space_group": "R-3c", "property": "spin–orbit splittings at the band edges", "method": {"name": "r²SCAN with spin–orbit coupling", "program": "dft", "known_error": "In our tests on 11 semiconductors with no atom heavier than tellurium, r²SCAN's split-off energies were typically 5% under the measured ones (in Carrier and Wei, arXiv:cond-mat/0403409), while its gaps are usually too narrow, and its spin splittings have had only one test against measurement (Sakano et al., arXiv:1205.3005)."}, "notes": ["The bands, and so the gap, were made self-consistent with spin–orbit coupling, with no atom moved.", "The crystal has an inversion, which with time reversal keeps every level twofold, so no band's spins are split.", "Coordinates of k are in the reciprocal axes of the conventional cell.", "The remaining notes are on the crystal's structure and ground state.", "In our tests on compounds of Rh, Ir, Pd, Pt or Au with oxygen or a halogen, the gap in r²SCAN was typically 30 to 50% narrower than HSE06's, which may itself be too wide."], "values": {"r²SCAN_gap_without_the_coupling_eV": 2.8, "r²SCAN_gap_with_the_coupling_eV": 2.79, "valence_top_at": "Γ", "conduction_bottom_at": "near k = (0.31, 0, 0.12)", "valence_spin_splitting_meV": 0, "valence_spin_splitting_coefficient_α_eV_Å": 0, "conduction_spin_splitting_meV": 0, "conduction_spin_splitting_coefficient_α_eV_Å": 0}, "structure": {"cell": {"a": 9.237, "c": 10.813}, "sites": [["Ca", "18e", 0.3682, 0, 0.25], ["Sc", "6a", 0, 0, 0.25], ["Rh", "6b", 0, 0, 0], ["O", "36f", 0.0227, 0.1821, 0.382]], "relaxed_in": "r²SCAN", "starting_structure": "a guess, made by putting other elements into another crystal's structure, and relaxing or resizing it with learned potentials"}, "ground_state": {"method": "r²SCAN", "program": "dft", "energy_above_hull_meV_per_atom": 0, "magnetic_order": "none"}, "notes_on_the_results": {"notes": ["Without the coupling, neither edge is a threefold level that lies clear of the other bands, so no split-off energy is given."]}, "run_times": {"this_property": ["r²SCAN+SOC single point with band energies (22 atoms, 54 k-points, with a search for the band edges over many further k-points): 15 s on 16 vCPUs (AMD EPYC)."]}}